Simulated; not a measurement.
{"defect": "O in place of N", "place": "in the electrode's outer plane at interface 1", "stack": "amorphous HfO₂ and amorphous SiO₂ between TiN(001) electrodes with 1.7 more O per nm²", "series": ["The electrode's outermost N site at interface 1, in a stack of amorphous HfO₂ and amorphous SiO₂ between TiN(001) electrodes with 1.7 more O per nm², by what takes it", "O in place of N, in a stack of amorphous HfO₂ and amorphous SiO₂ between TiN(001) electrodes with 1.7 more O per nm², by its depth"], "model": "The clean cell has 311 atoms and an area of 116 Å², with sides of 10.8 and 10.8 Å. It repeats the electrode and the oxide with no vacuum, so it's a shorted capacitor with two interfaces, whose outer planes of metal are 23.0 Å apart. The amorphous HfO₂ lies at interface 1 and reaches 12.2 Å from it, and the amorphous SiO₂ at interface 2. The electrode is 5 atomic planes of rock-salt TiN(001). It has r²SCAN's lattice. The oxide has 2 O atoms beyond its formula for each interface. So thin a glass lies partly in layers along the electrodes. The clean stack has fields of its own, which a charged defect feels: its bands fall towards the boundary between the oxides from both sides, by about 1.2 eV through the SiO₂. The learned potential PET-MAD melted the oxide and cooled it over 19 ps to its bulk's density, with springs that kept the electrode whole, the silica fully bonded and the layers from mixing. r²SCAN took the lowest of 3 such stacks, tried 56 local disturbances on it (none of the last round lowered it by over 0.06 eV), and relaxed its atoms and period. It is one model, and a real interface has many structures. A barrier comes from a straight line through the oxide's inner potentials, extended towards the metal, though in a glass they can bend. ", "method": "Plane-wave PAW DFT, with waves that fade out about a cutoff of 510 eV and end at 561, a shifted 2×2×1 k-mesh and 0.2 eV of Gaussian smearing, extrapolated to none. The meta-GGA r²SCAN relaxed all the atoms. The screened hybrid HSE06, the meta-GGA LAK and the GGA PBEsol are single points on its structures. Each functional's last run had a search for lower electronic states, and a free spin unless a note says otherwise. A hybrid gives the oxide the widest gap of these, and is the least suited to the metal. The learned potential PET-MAD relaxed 11 starts at this site. r²SCAN relaxed 1 of the resulting forms. Before r²SCAN's lowest form was chosen, another learned potential relaxed 64 distortions of the best so far, which gave no new form to try. The lattice is the clean stack's. Every formation energy includes r²SCAN's step to a 4×4×1 mesh, which is +0.02 eV. The oxide's band edges are its bulk's in the same functional, lined up by the potential at its inner atoms. A glass's lie in the tails of its bands. The cell is neutral, so any charge on the defect comes from the electrodes, whose Fermi level sets it. Every value is for this cell's 8.6 × 10¹³ defects per cm², with no correction to a lone defect. Inside the oxide that density favours smaller charges, lowers a positive defect's levels and raises a negative one's. No value has vibrations or temperature.", "known_errors": "Against 10 measured barriers for electrons, in stacks with stoichiometric interfaces, HSE06 was 1.34 eV off on average (42% of their size), mostly too low. That failed our check, as it did no better between like cases than predicting no change. Against 8 measured barriers for electrons, in stacks with oxidised interfaces, HSE06 was 0.80 eV off on average (25% of their size), mostly too low. That failed our check, as it did no better between like cases than predicting no change. A defect's shift of the barrier had the measured sign in 9 of 9 cases in HSE06, as a median over sites, though 7 of those medians were under 0.1 eV. No formation energy or size of a shift was checked. Where this model's barriers differ from a real gate's, a defect inside the oxide can take another charge there, and its energy differs by about its charge times that. In r²SCAN, doubling the cell's area (at one k-point) lowered the formation energies of charged defects inside the oxide by 0.07 to 0.21 eV in HfO₂ (four cases, averaging 3.5% of their mean size) and by 0.4 to 0.5 eV in SiO₂ (three, 23%). It moved two in amorphous Al₂O₃ by −0.1 and +0.7 eV, the second of which had rebuilt the small cell's glass, and two at an interface by up to 0.06 eV. A harder search, from other random starts, agreed within 0.02 eV in 22 of 23 sampled cases, and lowered one O vacancy in a glass by 1.4 eV (23%). Both used only PET-MAD. Further starts from another learned potential lowered 5 of 50 cases by over 0.1 eV, by a median of 0.4 eV (19%) and up to 4.8, and the method says whether this case had those. No search annealed, so a lower form can still be missed, above all in a glass.", "conventions": "A formation energy exchanges atoms with O₂ molecules and N₂ molecules. Edges and peaks count from the Fermi level, and the near atoms' places from the defect, with z rising through the oxide from interface 1 to 2. The barrier runs from the Fermi level to the oxide's conduction edge. The bands' shift fades towards a far electrode because the two are shorted. The barrier's shift follows that of the bands back to the nearer interface, and a positive one raises the electrode's effective work function.", "the_site_in_the_clean_stack_in_r²SCAN": [{"atom": "N120", "bonds_angstrom": ["Ti 2.06", "Ti 2.08", "Ti 2.09", "Ti 2.10", "Ti 2.12"], "bader_charge": -1.68}], "formation_energy_eV": {"HSE06": -2.26, "LAK": -2.35, "r²SCAN": -2.34, "PBEsol": -2.28}, "shift_of_that_barrier_eV": {"HSE06": -0.04, "LAK": -0.04, "r²SCAN": -0.04, "PBEsol": -0.04}, "agreement_of_the_functionals": {"formation_energy": "the same sign in all, with a spread of 0.09 eV, or 4% of its mean size", "shift_of_the_barrier": "the same sign in all, with a spread of 0.00 eV"}, "relaxed_structure": {"r²SCAN": {"bonds_angstrom": {"O312": {"Ti100": 2.08, "Ti123": 2.17, "Ti124": 2.17, "Ti128": 2.21, "Ti110": 2.24}}, "largest_move_of_a_host_atom_angstrom": {"within 5 Å": 0.12, "beyond": 0.02}, "near_atoms_angstrom": {"O312": [0.0, 0.0, 0.0], "Ti100": [-0.01, -0.01, -2.08], "Ti123": [2.13, 0.37, 0.08], "Ti124": [-0.48, 2.12, 0.06], "Ti128": [-2.17, -0.36, 0.17], "Ti110": [0.46, -2.19, 0.09], "O309": [-1.73, -0.49, 2.19], "N89": [2.05, 0.42, -2.0], "N98": [-2.08, -0.41, -1.97], "N80": [0.4, -2.08, -1.99], "N90": [-0.44, 2.07, -2.0], "O165": [-0.38, 2.06, 2.09], "N105": [2.47, -1.65, 0.06], "N112": [1.63, 2.48, 0.18], "N108": [-1.66, -2.49, 0.16], "O219": [2.09, 0.48, 2.1], "N121": [-2.53, 1.65, 0.09]}}}, "electrons": {"HSE06": {"oxide_edges_nearest_the_defect_in_the_clean_stack_eV": {"valence": -4.18}, "bader_charges": {"O312": -1.42, "Ti100": 1.89, "Ti123": 2.0, "Ti124": 1.99, "Ti128": 2.03, "Ti110": 2.02}, "their_changes_from_the_clean_stack": {"Ti100": 0.02, "Ti123": -0.01, "Ti124": 0.01, "Ti128": 0.01, "Ti110": 0.01}, "spin_on_the_near_atoms_muB": 0.0, "shift_of_the_oxide's_bands_eV_by_distance_from_that_interface": {"5 Å": -0.03, "8 Å": -0.03, "11 Å": -0.04, "15 Å": -0.03, "18 Å": -0.01}}, "LAK": {"oxide_edges_nearest_the_defect_in_the_clean_stack_eV": {"valence": -3.49}, "bader_charges": {"O312": -1.41, "Ti100": 1.91, "Ti123": 2.0, "Ti124": 2.0, "Ti128": 2.03, "Ti110": 2.02}, "their_changes_from_the_clean_stack": {"Ti100": 0.01, "Ti123": -0.01, "Ti124": 0.0, "Ti128": 0.0, "Ti110": 0.0}, "spin_on_the_near_atoms_muB": 0.0, "shift_of_the_oxide's_bands_eV_by_distance_from_that_interface": {"5 Å": -0.03, "8 Å": -0.03, "11 Å": -0.04, "15 Å": -0.03, "18 Å": -0.01}}, "r²SCAN": {"oxide_edges_nearest_the_defect_in_the_clean_stack_eV": {"valence": -3.34}, "bader_charges": {"O312": -1.39, "Ti100": 1.85, "Ti123": 1.94, "Ti124": 1.94, "Ti128": 1.97, "Ti110": 1.96}, "their_changes_from_the_clean_stack": {"Ti100": 0.02, "Ti123": -0.01, "Ti124": 0.01, "Ti128": 0.01, "Ti110": 0.01}, "spin_on_the_near_atoms_muB": 0.0, "shift_of_the_oxide's_bands_eV_by_distance_from_that_interface": {"5 Å": -0.03, "8 Å": -0.03, "11 Å": -0.04, "15 Å": -0.03, "18 Å": -0.01}}, "PBEsol": {"oxide_edges_nearest_the_defect_in_the_clean_stack_eV": {"valence": -2.91}, "bader_charges": {"O312": -1.32, "Ti100": 1.75, "Ti123": 1.84, "Ti124": 1.84, "Ti128": 1.87, "Ti110": 1.86}, "their_changes_from_the_clean_stack": {"Ti100": 0.02, "Ti123": -0.01, "Ti124": 0.01, "Ti128": 0.01, "Ti110": 0.01}, "spin_on_the_near_atoms_muB": 0.0, "shift_of_the_oxide's_bands_eV_by_distance_from_that_interface": {"5 Å": -0.03, "8 Å": -0.03, "11 Å": -0.03, "15 Å": -0.03, "18 Å": -0.01}}}, "run_times": ["search of the defect's forms with the learned potential PET-MAD (311 atoms): 214 s on 16 vCPUs (AMD EPYC).", "relaxation with r²SCAN, 2 runs (311 atoms): 142 to 481 s each on 16 vCPUs (AMD EPYC).", "single point with r²SCAN, 4 runs (311 atoms): 472 to 1,400 s each on 32 vCPUs (AMD EPYC).", "relaxations with a learned potential, and not DFT (311 atoms): 11 s on one shared H100.", "single point with HSE06 (311 atoms): 339 s on one H100.", "single point with HSE06 (311 atoms): 678 s on one H200.", "single point with LAK, 2 runs (311 atoms): 738 to 1,306 s each on 32 vCPUs (AMD EPYC).", "single point with PBEsol, 2 runs (311 atoms): 500 to 1,038 s each on 32 vCPUs (AMD EPYC)."]}